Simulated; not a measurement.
{"formula": "CrTi2Se6", "space_group": "C2/m", "property": "orbital make-up of the electronic states", "method": {"name": "r²SCAN+rVV10, with Löwdin's projections of the states", "program": "our DFT code", "known_error": "In our tests on 61 crystals, our DFT code and VASP agreed within 0.05 eV on a centre and 1 point on a share nine times in ten, but another choice of orbitals often changes a share by 10 to 60% of itself, and typically moves a centre by 0.1 eV, or by 0.3 for an early metal's d and 0.7 for a metal's p."}, "notes": ["Our DFT code projects the states on free atoms' orbitals, made orthogonal by Löwdin's method, and our own script averages over energy, so counts and shares are approximate.", "A shell's centre is the mean energy of the middle 80% of its filled states, over all its element's atoms, and its marks are the means around their 10% and 90% points. Its count includes its share of the bonds, so a formally empty shell has one too.", "Energies are from the Fermi level, and states are counted down to −17 eV. A shell may have gaps between its marks, so its centre is a mean and needn't be a level. Weight in a distant band can pull a mark far out, and the centre too.", "Densities of states are of both spins, and are converged to about 5%, except beside narrow peaks and in dips. Those at the Fermi level are averaged over about 0.1 eV, so beside a steep edge they take in its tail.", "The rest of the states lies in shells that aren't named, such as most elements' outer s, or in no orbital, as between the atoms. Most metals' empty p shells aren't projected on, so their neighbours' counts and shares take in part of that weight.", "These states are calculated without spin–orbit coupling, which would split Se 4p.", "The remaining notes are on the crystal's structure and ground state.", "Without a U, r²SCAN+rVV10 can turn an insulating sulfide or selenide with moments into a metal, as r²SCAN did GaV₄S₈ in our tests, though most such metals had no gap in HSE06 either.", "r²SCAN+rVV10 can give a metal moments that are too large, or that the real one lacks, and can choose the wrong order."], "caution": "The crystal's structure or ground state is in some doubt; see the notes after the results.", "values": {"filled_shells": {"Cr 3d": {"electrons_per_atom": 4.8, "centre_eV": -2.03, "lower_mark_eV": -4.8, "upper_mark_eV": -0.6}, "Ti 3d": {"electrons_per_atom": 2.7, "centre_eV": -2.58, "lower_mark_eV": null, "upper_mark_eV": -1.0}, "Se 4p": {"electrons_per_atom": 4.4, "centre_eV": -2.59, "lower_mark_eV": -4.4, "upper_mark_eV": -0.8}}, "states_at_the_fermi_level_per_eV_per_atom": 0.23, "mean_states_per_eV_per_atom_in_ranges_from_the_fermi_level": {"−1.5 to 0 eV": 0.67, "−0.3 to 0 eV": 0.28, "0 to 0.3 eV": 0.21, "0 to 1.5 eV": 0.39}, "shares_at_the_fermi_level_percent": {"Se 4p": 75, "Ti 3d": 13, "Cr 3d": 10, "the rest": 3}, "states_at_the_fermi_level_per_eV_per_atom_of_its_element": {"Cr 3d": 0.21, "Ti 3d": 0.13, "Se 4p": 0.25}}, "structure": {"cell": {"a": 16.072, "b": 3.523, "c": 7.413, "beta": 109.03}, "sites": [["Cr", "2a", 0, 0, 0], ["Ti", "4i", 0.3378, 0, 0.6732], ["Se", "4i", 0.1646, 0, 0.0827], ["Se", "4i", 0.168, 0, 0.5794], ["Se", "4i", 0.5009, 0, 0.7582]], "relaxed_in": "r²SCAN+rVV10", "starting_structure": "a calculated one from the Alexandria database"}, "ground_state": {"method": "r²SCAN+rVV10", "program": "our DFT code", "energy_above_hull_meV_per_atom": 19, "magnetic_order": "ferromagnetic", "kind_of_order_is_decided_in_this_method": false}, "notes_on_the_results": {"notes": ["Part of Ti 3d lies far down, among the s bands, which pull its lower mark down to −6.9 eV, so that isn't given as a value.", "Within 1.5 eV of the Fermi level the density of states, per eV and atom and averaged over about 0.1 eV, is highest (0.98) at the lower end of that range. Within 1.5 eV of the Fermi level it is lowest (0.14) at +0.50 eV.", "The remaining notes are on the crystal's structure and ground state.", "The magnetic order is undecided, since the lowest states are too close to rank with confidence."]}, "run_times": {"this_property": ["Our DFT code, r²SCAN+rVV10 single point with density of states (9 atoms, 500 k-points, 3,610-point k-mesh for the density of states, spin-polarised): 2.6 min on 16 vCPUs (AMD EPYC)."]}}